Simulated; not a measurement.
{"reaction": "La(nPr)3 → LaH(nPr)2 + propene", "what": "β-Hydride elimination from nPr in tripropyllanthanum, in the gas", "ligands": {"nPr": "propyl"}, "about": "Each species is calculated as one uncharged molecule in vacuum, in its lowest form found, whatever its form in a real solid, liquid or vapour. Molecules are chosen to fill series, and some have never been made.", "series": ["β-Hydride elimination from nPr in M(nPr)3, in the gas", "β-Hydride elimination from X in LaX3, in the gas"], "method": {"program": "The DFT code, in Gaussian basis sets, with all electrons and scalar relativity (X2C).", "structures": "Shapes, conformers and spins were searched with the learned potential OrbMol-v2. The lowest few of each spin were then relaxed in PBE0-D3(BJ), which also gave the harmonic vibrations. That used x2c-TZVPPall on C and H, and the energies' basis on other atoms.", "energies": "Single points on those structures, each with a search for lower electronic states, in x2c-TZVPPall (quadruple zeta from K on) with added diffuse functions, and with no counterpoise correction. Open shells are unrestricted, and so is a singlet where that lowers it. Each species has the spin that is lowest in ωB97M-V, which is the main method. ωB97M(2) is a double hybrid.", "CCSD(T)": "On restricted Hartree–Fock orbitals, in x2c-TZVPPall, plus MP2's change on going to x2c-QZVPPall with added diffuse functions. Hf to Hg instead have cc-pwCVTZ-PP and cc-pwCVQZ-PP, with core potentials. The valence is correlated, with any shells just under it, and the rest is frozen. It isn't extrapolated to a complete basis.", "thermal_terms": "An ideal gas at 1 bar, of rigid rotors with PBE0-D3(BJ)'s unscaled harmonic vibrations. The entropy of modes under about 100 cm⁻¹ is damped by Grimme's formula. Only one conformer counts, so entropies and free energies of floppy molecules are rough. All the methods share these terms, and the spin–orbit shift.", "charges_and_bond_orders": "Intrinsic charges and spin populations come from the DFT code's own form of intrinsic atomic orbitals, and bond orders are Wiberg–Mayer indices in similar orbitals.", "spin_orbit_coupling": "Its shift is that of self-consistent two-component PBE0, in a triple-zeta basis with spin–orbit core potentials on heavy atoms. A light degenerate radical has its first-order lowering instead, and a free F, Cl or Br atom has its hydride's shift plus that lowering (an atom's from the DFT code's built-in PBE atom)."}, "check_against_measurements": "This kind of step is unchecked, as the check had no such case. On 16 measured enthalpies of reductive elimination (of H2, CH4, SiH4 or a halogen, mostly from groups 13 and 14), ωB97M-V is off by a mean of 11 kJ/mol (3.7%), and passes the marks that were set beforehand.", "check_of_the_search": "Of 139 random reactions that were searched again, with 2.5 times the effort and other random starts, 0 of 263 species and 2 of 32 saddles came out over 4 kJ/mol lower. The largest fall in a barrier was 41 kJ/mol (13%). The reaction enthalpies moved by a mean of 0.1 kJ/mol (0.04%). That leaves out 1 whose repeat hadn't ended.", "products_less_reactants": {"enthalpy_at_298_K_kJ_per_mol": {"ωB97M-V": 110.5, "PBE0-D3(BJ)": 123.1, "r²SCAN-D4": 118.2, "ωB97M(2)": 114.4, "CCSD(T)": 111.6}, "agreement": "The 5 values agree on its sign. They span 13 kJ/mol, or 11% of ωB97M-V's.", "its_parts_kJ_per_mol": {"ωB97M-V electronic energy": 127.0, "spin–orbit shift": 0.0, "PBE0-D3(BJ) zero-point energy": -17.6, "heating to 298 K": 1.1}, "PBE0-D3(BJ)_entropy_at_298_K_J_per_mol_K": 188, "ωB97M-V_Gibbs_energy_at_1_bar_kJ_per_mol": {"298 K": 54, "500 K": 14, "700 K": -27}, "D3(BJ)_dispersion's_part_of_PBE0's_value_kJ_per_mol": 16.2}, "barrier": {"path": "One step, in the reactant's spin, in which a hydrogen moves from the ligand's β carbon to the centre, through a four-membered ring. No other mechanism was searched, and one may be faster.", "search": "It's the lowest found in 48 tries with the learned potential OrbMol-v2, refined in PBE0-D3(BJ). It was followed downhill to both sides in PBE0-D3(BJ) too.", "check_against_measurements": "This reaction counts as unchecked, as the check had too few cases like it. A check on 9 measured activation energies (of β-hydride elimination from alkyls of B, Al and Ga, and of the decay of SiH4, Si2H6 and GeH4) missed its marks, as only 5 gave a saddle in PBE0. With ωB97M-V added for such saddles, 9 of the same cases give one, and ωB97M-V is off by a mean of 10 kJ/mol (6.3%), and most on Si2H6, whose saddle lies under its products. Its changes between like molecules are 83% off, and too few are clear for a verdict.", "notes": ["In enthalpy the saddle lies below the separate products, so parting those takes more than this barrier."], "from_the_separate_reactants_to_the_saddle_without_tunnelling": {"enthalpy_at_298_K_kJ_per_mol": {"ωB97M-V": 73.8, "PBE0-D3(BJ)": 79.6, "r²SCAN-D4": 74.1, "ωB97M(2)": 76.5, "CCSD(T)": 74.3}, "agreement": "The 5 values agree on its sign. They span 6 kJ/mol, or 8% of ωB97M-V's.", "its_parts_kJ_per_mol": {"ωB97M-V electronic energy": 86.6, "spin–orbit shift": 0.1, "PBE0-D3(BJ) zero-point energy": -12.3, "heating to 298 K": -0.6}, "PBE0-D3(BJ)_entropy_at_298_K_J_per_mol_K": 5, "ωB97M-V_Gibbs_energy_at_1_bar_kJ_per_mol": {"298 K": 72, "500 K": 71, "700 K": 69}, "D3(BJ)_dispersion's_part_of_PBE0's_value_kJ_per_mol": 1.3}, "saddle_in_PBE0-D3(BJ)": {"imaginary_wavenumber_cm⁻¹": 303, "breaking": [{"bond": "C–H", "length_Å": 2.061, "order": 0.17}, {"bond": "La–C", "length_Å": 2.788, "order": 0.29}], "forming": [{"bond": "La–H", "length_Å": 2.153, "order": 0.66}], "moving_hydrogen's_intrinsic_charge_e": -0.28, "centre's_intrinsic_charge_e": 0.96, "atoms_Å": "La 0.000 0.000 0.000; C -2.987 0.324 1.377; C -1.878 1.346 1.593; C -0.663 0.730 2.261; H -3.355 -0.034 2.340; H -2.642 -0.574 0.842; H -3.827 0.732 0.813; H -2.285 2.224 2.105; H -1.613 1.781 0.590; H -0.004 1.493 2.693; H -0.957 0.037 3.054; C 1.038 -3.062 1.183; C 0.923 -2.699 -0.292; C -0.491 -2.323 -0.683; H 2.069 -3.244 1.489; H 0.632 -2.276 1.834; H 0.453 -3.960 1.390; H 1.637 -1.850 -0.483; H 1.368 -3.492 -0.903; H -1.220 -2.948 -0.160; H -0.661 -2.417 -1.762; C 1.517 3.335 -0.716; C 1.763 2.032 -1.405; C 2.459 1.019 -0.831; H 2.361 4.006 -0.906; H 1.441 3.212 0.367; H 0.608 3.814 -1.075; H -0.246 1.576 -1.446; H 1.601 2.017 -2.475; H 2.842 0.192 -1.418; H 2.809 1.103 0.197"}}, "rates": {"method": "Transition-state theory for this one path, with no tunnelling or recrossing. It's capped where the step or its reverse would outrun the collisions of hard spheres 5 Å across. It's the forward rate alone, in the high-pressure limit, so a small molecule at a reactor's pressure can be far slower, and a surface far faster. The rates aren't checked against measurements, and an error of 10 kJ/mol changes one 8-fold at 300 °C. The methods share their entropies, whose error can be tenfold too, and isn't in the spread.", "200 °C": {"log10_of_the_rate_per_s": {"ωB97M-V": 5.2, "PBE0-D3(BJ)": 4.5, "r²SCAN-D4": 5.1, "ωB97M(2)": 4.9, "CCSD(T)": 5.1}, "spread_across_methods_in_powers_of_ten": 0.6, "in_ωB97M-V": {"set_by": "the saddle", "ΔH_kJ_per_mol": 74, "log10_of_the_prefactor_of_exp(−ΔH/RT)_per_s": 13.3}}, "300 °C": {"log10_of_the_rate_per_s": {"ωB97M-V": 6.7, "PBE0-D3(BJ)": 6.2, "r²SCAN-D4": 6.7, "ωB97M(2)": 6.4, "CCSD(T)": 6.6}, "spread_across_methods_in_powers_of_ten": 0.5, "in_ωB97M-V": {"set_by": "the saddle", "ΔH_kJ_per_mol": 74, "log10_of_the_prefactor_of_exp(−ΔH/RT)_per_s": 13.4}}, "400 °C": {"log10_of_the_rate_per_s": {"ωB97M-V": 7.8, "PBE0-D3(BJ)": 7.3, "r²SCAN-D4": 7.7, "ωB97M(2)": 7.6, "CCSD(T)": 7.7}, "spread_across_methods_in_powers_of_ten": 0.4, "in_ωB97M-V": {"set_by": "the saddle", "ΔH_kJ_per_mol": 74, "log10_of_the_prefactor_of_exp(−ΔH/RT)_per_s": 13.5}}}, "species": [{"species": "La(nPr)3", "name": "tripropyllanthanum", "formula": "C9H21La", "spin": "singlet", "starts_relaxed": {"by the learned potential": 72, "by DFT, until clearly higher": 3}, "in_PBE0-D3(BJ)": {"bonds_to_the_centre": [{"ligand": "nPr", "count": 3, "distances_Å": {"La–C": 2.472}, "bond_order": 0.8, "relaxed_force_constant_N_per_m": 121, "ligand's_intrinsic_charge_e": -0.34}], "angles_degrees": {"C–La–C": [119]}, "centre's_charge_e": {"intrinsic": 1.01, "Bader": 1.82}, "dipole_moment_D": 1.51, "highest_filled_level_eV": -5.48, "orbital_gap_eV": 4.7, "zero_point_energy_kJ_per_mol": 714.2, "entropy_at_298_K_J_per_mol_K": 530, "strongest_harmonic_infrared_bands_[cm⁻¹,km/mol]": [[466, 122], [2620, 546], [3031, 97], [3047, 94], [3100, 217]], "atoms_Å": "La 0.000 0.000 0.000; C 2.251 2.571 1.104; C 2.516 1.099 0.823; C 1.749 0.172 1.738; H 1.177 2.788 1.116; H 2.636 2.837 2.090; H 2.714 3.226 0.364; H 2.251 0.927 -0.266; H 3.595 0.912 0.799; H 1.547 0.644 2.702; H 2.275 -0.773 1.911; C 2.117 -2.243 -1.836; C 0.727 -1.721 -2.170; C -0.325 -2.150 -1.174; H 2.886 -1.830 -2.491; H 2.136 -3.331 -1.924; H 2.395 -2.006 -0.804; H 0.815 -0.591 -2.228; H 0.479 -1.956 -3.211; H -0.059 -3.098 -0.700; H -1.316 -2.249 -1.630; C -1.920 1.630 -2.566; C -1.252 2.210 -1.328; C -1.820 1.669 -0.036; H -2.962 1.954 -2.612; H -1.932 0.535 -2.537; H -1.423 1.934 -3.489; H -1.239 3.303 -1.387; H -0.145 1.984 -1.427; H -1.754 2.390 0.784; H -2.864 1.368 -0.158"}}, {"species": "LaH(nPr)2", "name": "hydridodipropyllanthanum", "formula": "C6H15La", "spin": "singlet", "starts_relaxed": {"by the learned potential": 48, "by DFT, until clearly higher": 3}, "in_PBE0-D3(BJ)": {"bonds_to_the_centre": [{"ligand": "H", "count": 1, "distances_Å": {"La–H": 2.146}, "bond_order": 0.86, "relaxed_force_constant_N_per_m": 93, "ligand's_intrinsic_charge_e": -0.37}, {"ligand": "nPr", "count": 2, "distances_Å": {"La–C": 2.447}, "bond_order": 0.83, "relaxed_force_constant_N_per_m": 125, "ligand's_intrinsic_charge_e": -0.32}], "angles_degrees": {"C–La–C": [115], "C–La–H": [118]}, "centre's_charge_e": {"intrinsic": 1.01, "Bader": 1.84}, "dipole_moment_D": 3.39, "highest_filled_level_eV": -5.81, "orbital_gap_eV": 4.61, "zero_point_energy_kJ_per_mol": 487.2, "entropy_at_298_K_J_per_mol_K": 454, "strongest_harmonic_infrared_bands_[cm⁻¹,km/mol]": [[481, 204], [1256, 168], [1266, 779], [2616, 183], [2624, 154]], "atoms_Å": "La 0.000 0.000 0.000; H -1.391 1.626 0.160; C 1.831 -2.582 -1.740; C 0.697 -1.688 -2.217; C -0.585 -1.888 -1.442; H 1.978 -2.498 -0.658; H 1.589 -3.627 -1.943; H 2.779 -2.347 -2.226; H 1.075 -0.622 -2.128; H 0.579 -1.774 -3.301; H -0.652 -2.899 -1.034; H -1.477 -1.685 -2.044; C 2.520 1.613 1.923; C 2.464 0.173 1.434; C 1.291 -0.600 1.990; H 2.702 1.632 2.998; H 3.305 2.189 1.430; H 1.569 2.134 1.759; H 2.432 0.212 0.301; H 3.432 -0.314 1.588; H 0.985 -0.214 2.966; H 1.495 -1.671 2.077"}}, {"species": "propene", "name": "propene", "formula": "C3H6", "smiles": "C=CC", "spin": "singlet"}], "run_times": ["search over shapes, conformers and spins, with the learned potential OrbMol-v2, 3 runs (9 to 31 atoms): 18 to 492 s each on 4 vCPUs (AMD EPYC).", "PBE0-D3(BJ) relaxations and vibrations, in the DFT code (31 atoms): 592 s on 16 vCPUs (AMD EPYC).", "single points in four functionals, with PBE0's charges and bond orders, in the DFT code, 2 runs (31 atoms): 170 to 212 s each on 16 vCPUs (AMD EPYC).", "PBE0-D3(BJ) relaxations and vibrations, in the DFT code (22 atoms): 955 s on 8 vCPUs (Intel Xeon).", "single points in four functionals, with PBE0's charges and bond orders, in the DFT code (22 atoms): 249 s on 8 vCPUs (AMD EPYC).", "PBE0-D3(BJ) relaxations and vibrations, in the DFT code (9 atoms): 12 s on 4 vCPUs (AMD EPYC).", "single points in four functionals, with PBE0's charges and bond orders, in the DFT code (9 atoms): 27 s on 4 vCPUs (AMD EPYC).", "PBE0 single points without and with spin–orbit coupling, in the DFT code, 3 runs (22 to 31 atoms): 24 to 41 s each on 8 vCPUs (AMD EPYC).", "CCSD(T) in a triple-zeta basis, and MP2 in a quadruple-zeta one, in the DFT code, 2 runs (31 atoms): 65 to 68 s each on one H200.", "CCSD(T) in a triple-zeta basis, and MP2 in a quadruple-zeta one, in the DFT code (22 atoms): 557 s on 32 vCPUs (AMD EPYC).", "PBE0 single points without and with spin–orbit coupling, in the DFT code (9 atoms): 4 s on 4 vCPUs (AMD EPYC).", "CCSD(T) in a triple-zeta basis, and MP2 in a quadruple-zeta one, in the DFT code (9 atoms): 7 s on 8 vCPUs (AMD EPYC).", "search for the saddle point, with the learned potential OrbMol-v2 (31 atoms): 801 s on 4 vCPUs (AMD EPYC).", "PBE0-D3(BJ) saddle search and vibrations, in the DFT code (31 atoms): 860 s on 16 vCPUs (AMD EPYC)."]}